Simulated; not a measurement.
{"formula": "TiAu2Zn2", "space_group": "Cmcm", "property": "Bader charges", "method": {"name": "r²SCAN, with Bader's analysis of the density", "program": "our DFT code", "known_error": "In our tests on over 100 crystals, our DFT code's and VASP's mean charges of an element differed by 0.01 e in the median, and by about 0.3 e at most, in perchlorates, where our DFT code's match a calculation with all the electrons."}, "notes": ["Sites are numbered by element in the order of the structure's list, and are given only where an element's atoms differ by 0.05 e or more.", "A Bader charge is not an oxidation state: in a salt it's usually smaller, and in an alloy it also counts how the atoms share the space.", "Our own script averages the atoms' charges, and gives any maximum of the density on a bond between two like atoms of a non-metal or metalloid to those atoms.", "Electrons between the atoms, as in an electride, count as an atom's unless the density has a maximum there.", "The values leave out spin–orbit coupling."], "values": {"mean_charges_e": {"Ti": 1.48, "Au": -0.98, "Zn": 0.24}, "charges_of_unlike_sites_e": {"Zn1": 0.33, "Zn2": 0.14}, "mean_basin_volumes_Å3": {"Ti": 10.3, "Au": 21.2, "Zn": 13.3}}, "structure": {"cell": {"a": 4.218, "b": 17.431, "c": 4.311}, "sites": [["Ti", "4c", 0, 0.1483, 0.25], ["Au", "4c", 0, 0.7443, 0.25], ["Au", "4c", 0, 0.9465, 0.25], ["Zn", "4c", 0, 0.3518, 0.25], ["Zn", "4c", 0, 0.5468, 0.25]], "relaxed_in": "r²SCAN", "starting_structure": "a calculated one from the Alexandria database"}, "ground_state": {"method": "r²SCAN", "program": "our DFT code", "energy_above_hull_meV_per_atom": 40, "magnetic_order": "none"}, "run_times": {"this_property": ["Our DFT code, r²SCAN single point with Bader charges (10 atoms, 540 k-points): 39 s on 4 vCPUs (AMD EPYC)."]}}